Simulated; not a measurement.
{"formula": "LiMnInF6", "space_group": "P4_2nm", "property": "orbital make-up of the electronic states", "method": {"name": "r²SCAN+U (U = 1.7 eV on Mn), with Löwdin's projections of the states", "program": "our DFT code", "known_error": "In our tests on eleven compounds of Cr to Ni, VASP's U, which acts on other orbitals than our DFT code's, gave the d states 1 to 9 points more of the valence edge, in one made the lowest empty state another band's, and moved the d states' centre up by up to 0.4 eV and the anion's p down by up to 0.6 in the five where those were compared, while another choice of orbitals often changes a share by 10 to 60% of itself."}, "notes": ["Our DFT code projects the states on free atoms' orbitals, made orthogonal by Löwdin's method, and our own script averages over energy, so counts and shares are approximate.", "A shell's centre is the mean energy of the middle 80% of its filled states, over all its element's atoms, and its marks are the means around their 10% and 90% points. Its count includes its share of the bonds, so a formally empty shell has one too.", "What a shell has below the lowest energy that is counted, as in the 2s bands of N, O and F, is left out, so its count can be short.", "Energies are from the valence-band top, and states are counted down to −12 eV, or −17 for In 5s. A shell may have gaps between its marks, so its centre is a mean and needn't be a level. Weight in a distant band can pull a mark far out, and the centre too.", "The U lowers the filled states of the shell that it acts on and raises the empty ones, so these figures depend on its size.", "The shares of the highest filled and the lowest empty state are means over any states that are degenerate with them. Those within 0.3 eV can differ, since a flatter band nearby can outweigh that state.", "These states are calculated without spin–orbit coupling, which would split In 5p.", "The remaining notes are on the crystal's structure and ground state.", "In our tests on five chlorides and bromides, the gap in r²SCAN with a U was up to 1.5 eV too narrow. We have tested no fluoride, whose gap may be several eV too narrow.", "r²SCAN+U can choose the wrong magnetic order, or give one to a crystal that really has none."], "caution": "Some of these results are doubtful; see the notes after them.", "values": {"filled_shells": {"Mn 3d": {"electrons_per_atom": 5.1, "centre_eV": -1.7, "lower_mark_eV": -5.0, "upper_mark_eV": -0.2}, "In 5s": {"electrons_per_atom": 0.4, "centre_eV": -6.87, "lower_mark_eV": -7.1, "upper_mark_eV": -5.6}, "In 5p": {"electrons_per_atom": 0.5, "centre_eV": -5.29, "lower_mark_eV": -6.0, "upper_mark_eV": -4.0}, "F 2p": {"electrons_per_atom": 5.7, "centre_eV": -4.25, "lower_mark_eV": -5.8, "upper_mark_eV": -3.2}}, "shares_within_0.3_eV_of_the_valence_band_top_percent": {"Mn 3d": 71, "F 2p": 27, "the rest": 2}, "shares_within_0.3_eV_of_the_conduction_band_bottom_percent": {"In 5s": 33, "F 2p": 10, "In 5p": 1, "the rest": 55}, "shares_of_the_highest_filled_state_percent": {"Mn 3d": 68, "F 2p": 29, "the rest": 2}, "shares_of_the_lowest_empty_state_percent": {"In 5s": 32, "F 2p": 8, "the rest": 60}, "other_spins_edge_below_the_valence_band_top_eV": 2.94, "other_spins_edge_above_the_conduction_band_bottom_eV": 0.31, "top_and_bottom_have_opposite_spins": false}, "structure": {"cell": {"a": 4.831, "c": 9.667}, "sites": [["Li", "2a", 0, 0, 0], ["Mn", "2a", 0, 0, 0.3313], ["In", "2a", 0, 0, 0.6652], ["F", "4c", 0.1932, 0.1932, 0.832], ["F", "4c", 0.1957, 0.1957, 0.1616], ["F", "4c", 0.2001, 0.2001, 0.5018]], "relaxed_in": "r²SCAN+U (U = 1.7 eV on Mn)", "starting_structure": "a calculated one from the Alexandria database"}, "ground_state": {"method": "r²SCAN+U", "program": "our DFT code", "energy_above_hull_meV_per_atom": 16, "magnetic_order": "ferromagnetic", "kind_of_order_is_decided_in_this_method": false}, "notes_on_the_results": {"notes": ["The rest of the states lies in shells that aren't named, such as most elements' outer s, or in no orbital, as between the atoms. At the conduction-band bottom it is so large that the named shells are a poor description. Most metals' empty p shells aren't projected on, so their neighbours' counts and shares take in part of that weight.", "The remaining notes are on the crystal's structure and ground state.", "The crystal lies 16 meV per atom above another structure of this formula, one from OQMD in space group P321.", "The magnetic order is undecided, since the lowest states are too close to rank with confidence.", "The gap depends on the order: in r²SCAN+U and on the same k-points, another state, with opposed spins and no net moment, has a gap that is 0.25 eV wider."]}, "run_times": {"this_property": ["Our DFT code, r²SCAN+U single point with density of states (18 atoms, 75 k-points, 864-point k-mesh for the density of states, spin-polarised): 36 s on 16 vCPUs (AMD EPYC)."]}}